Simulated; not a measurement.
{"formula": "LaNbNi2Sn2", "space_group": "Pmn2_1", "property": "relaxed structure and formation energy", "method": {"name": "r²SCAN", "program": "dft", "known_error": "On alloys and other crystals with few anions or none in our tests, it missed measured formation enthalpies by 0.05 eV per atom and volumes by 1.5% on average. Its competing phases and elements may have used any of our builds. Put on one zero, their energies agreed within 0.13 meV per atom in nine of ten, but about one magnetic run in fifty ended in another state."}, "notes": ["A learned potential took the relaxation's first steps, and DFT finished it. No distortion of lower symmetry was looked for, except any that an order of spins or orbitals brings, so the crystal may be unstable against one.", "The values with spin–orbit coupling rest on a further run, with no atom moved. All the others leave it out.", "The hull is built from a list of measured and predicted phases of these elements, in the same method. Most of those were relaxed by a learned potential and then loosely by DFT, which in a few left the potential's cell as it was.", "In our tests the cohesive energies of 22 transition metals missed by 0.4 eV per atom on average, and a compound carries its elements' errors in proportion.", "A label such as Ni1 counts that element's sites, in the structure's order.", "Our list of phases has no other structure of this formula, so none was compared.", "In an intermetallic compound, boride, carbide or silicide of a transition metal, the gap in r²SCAN can be too wide as well as too narrow."], "caution": "Some of these results are doubtful; see the notes after them.", "structure": {"cell": {"a": 4.368, "b": 9.066, "c": 6.343}, "sites": [["La", "2a", 0, 0.1169, 0], ["Nb", "2a", 0, 0.6178, 0.0029], ["Ni", "2a", 0, 0.3944, 0.2609], ["Ni", "2a", 0, 0.831, 0.2246], ["Sn", "2a", 0, 0.1569, 0.497], ["Sn", "2a", 0, 0.6123, 0.5137]], "relaxed_in": "r²SCAN", "before_relaxation": {"source": "a calculated one from the Open Quantum Materials Database", "space_group": "Pmn2_1", "cell": {"a": 4.391, "b": 9.024, "c": 6.351}, "sites": [["La", "2a", 0, 0.1197, 0], ["Nb", "2a", 0, 0.6208, 0.0019], ["Ni", "2a", 0, 0.3925, 0.2595], ["Ni", "2a", 0, 0.8391, 0.2282], ["Sn", "2a", 0, 0.1508, 0.4952], ["Sn", "2a", 0, 0.6116, 0.5132]]}}, "values": {"formation_energy_eV_per_atom": -0.487, "energy_above_hull_meV_per_atom": 52, "cohesive_energy_eV_per_atom": 4.85, "band_gap_eV": 0.31, "gap_is_direct": false, "least_direct_gap_eV": 0.46, "density_g_per_cm3": 7.76, "volume_Å3_per_atom": 20.93, "magnetic_order": "none", "formation_energy_with_spin_orbit_eV_per_atom": -0.488, "band_gap_with_spin_orbit_eV": 0.28, "least_direct_gap_with_spin_orbit_eV": 0.42, "dimensions_of_bonding": 3, "is_polar": true, "nearest_neighbours_Å": {"Nb–Ni": 2.39, "Ni–Sn": 2.54, "La–Ni": 2.84}, "neighbours": {"La": "4 Ni (2 at 2.84, 1 at 2.96 and 1 at 3.01 Å) and 6 Sn at 3.17 to 3.31 Å", "Nb": "4 Ni (1 at 2.39, 1 at 2.60 and 2 at 2.67 Å) and 6 Sn at 2.99 to 3.24 Å", "Ni1": "4 Sn (1 at 2.54, 1 at 2.62 and 2 at 2.69 Å), 3 Nb (1 at 2.60 and 2 at 2.67 Å) and 1 La at 3.01 Å", "Ni2": "1 Nb at 2.39 Å, 3 Sn (2 at 2.62 and 1 at 2.70 Å) and 3 La (2 at 2.84 and 1 at 2.96 Å)", "Sn1": "3 Ni at 2.62 Å, 2 Nb at 2.99 Å and 4 La (1 at 3.17, 1 at 3.21 and 2 at 3.31 Å)", "Sn2": "4 Ni (1 at 2.54, 2 at 2.69 and 1 at 2.70 Å), 4 Nb (2 at 3.02, 1 at 3.10 and 1 at 3.24 Å) and 2 La at 3.29 Å"}, "shortest_distances_of_other_pairs_Å": {"Ni–Ni": 3.96}, "lowest_mixture_of_other_formulas": [{"formula": "LaNiSn2", "space_group": "Cmcm", "share_of_atoms": 0.533, "formation_energy_eV_per_atom": -0.698, "structure_is_from": "the Materials Project"}, {"formula": "NbNi3", "space_group": "Pmmn", "share_of_atoms": 0.267, "formation_energy_eV_per_atom": -0.281, "structure_is_from": "the Materials Project"}, {"formula": "Nb3Sn", "space_group": "Pm-3n", "share_of_atoms": 0.133, "formation_energy_eV_per_atom": -0.226, "structure_is_from": "the Materials Project"}, {"formula": "LaSn", "space_group": "Cmcm", "share_of_atoms": 0.067, "formation_energy_eV_per_atom": -0.919, "structure_is_from": "the Materials Project"}], "energy_above_that_mixture_meV_per_atom": 52}, "notes_on_the_results": {"notes": ["With a gap as narrow as this crystal's, r²SCAN can put the wrong valley lowest, as it does in Ge.", "The formation energy is relative to double hcp La, bcc Nb, ferromagnetic fcc Ni and grey Sn.", "No moments survive from a start with parallel spins.", "The band gap is indirect, from a point near k = (0.17, 0.33, 0) to a point near k = (0.43, 0, 0). The least direct gap lies at a point near k = (0.4, 0, 0). Here k is in the reciprocal axes of the conventional cell."]}, "run_times": {"relaxation_and_ground_state": ["The learned potential PET-OMat, first guess at the structure, which DFT may not use (12 atoms): 11 s on 4 vCPUs (AMD EPYC).", "r²SCAN single point, 6 runs (12 atoms): from 12 s (48 k-points, light settings) to 61 s (36 k-points, spin-polarised) on 4 vCPUs (Intel Xeon), summing to 3.5 min.", "r²SCAN relaxation (12 atoms, 80 k-points, 5 steps): 12 s on 16 vCPUs (Intel Xeon).", "r²SCAN single point with band energies (12 atoms, 96 k-points, bands at 109 k-points): 18 s on 16 vCPUs (Intel Xeon).", "r²SCAN single point with band energies, 2 runs (12 atoms, 96 k-points): 26 s (bands at 24 k-points) and 76 s (bands at 50 k-points) on 4 vCPUs.", "r²SCAN+SOC single point with band energies (12 atoms, 48 k-points, bands at 17 k-points): 50 s on 16 vCPUs (Intel Xeon).", "Together these used 43 vCPU-minutes."]}}